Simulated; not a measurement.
{"formula": "Ir5In2Sn5", "space_group": "I4mm", "property": "relaxed structure and formation energy", "method": {"name": "r²SCAN", "program": "our DFT code", "known_error": "On alloys and other crystals with few anions or none in our tests, it missed measured formation enthalpies by 0.05 eV per atom and volumes by 1.5% on average. Its competing phases and elements may have used any of our builds. Put on one zero, their energies agreed within 0.13 meV per atom in nine of ten, but about one magnetic run in fifty ended in another state."}, "notes": ["A learned potential took the relaxation's first steps, and DFT finished it. No distortion of lower symmetry was looked for, except any that an order of spins or orbitals brings, so the crystal may be unstable against one.", "The values with spin–orbit coupling rest on a further run, with no atom moved. All the others leave it out. In our tests on six compounds, our DFT code and VASP differed by 0.01 eV per atom on average in the coupling's effect on the formation energy.", "The hull is built from a list of measured and predicted phases of these elements, in the same method. Most of those were relaxed by a learned potential and then loosely by DFT, which in a few left the potential's cell as it was.", "In our tests the cohesive energies of 22 transition metals missed by 0.4 eV per atom on average, and a compound carries its elements' errors in proportion.", "The states at the Fermi level are averaged over about 0.1 eV.", "A label such as Ir1 counts that element's sites, in the structure's order.", "The formation energy is relative to fcc Ir, tetragonal In and grey Sn.", "Our list of phases has no other structure of this formula, so none was compared.", "r²SCAN puts grey tin, the reference for Sn, about 0.1 eV per atom too far below white tin, the metal (against the real difference in Mehl et al., arXiv:2010.07168). So a metal's formation energy can be about 0.1 eV too high for each Sn atom, as our fit to measured intermetallics also finds, with a wide scatter. That changes its energy above the hull only where elemental Sn is a competing phase."], "values": {"formation_energy_eV_per_atom": -0.262, "energy_above_hull_meV_per_atom": 29, "cohesive_energy_eV_per_atom": 4.99, "band_gap_eV": 0.0, "states_at_fermi_level_per_eV_per_atom": 0.54, "unenhanced_sommerfeld_coefficient_mJ_per_K2_per_mol_of_atoms": 1.28, "density_g_per_cm3": 12.4, "volume_Å3_per_atom": 19.91, "magnetic_order": "none", "formation_energy_with_spin_orbit_eV_per_atom": -0.244, "band_gap_with_spin_orbit_eV": 0.0, "states_at_fermi_level_with_spin_orbit_per_eV_per_atom": 0.47, "dimensions_of_bonding": 3, "is_polar": true, "nearest_neighbours_Å": {"Ir–Sn": 2.58, "Ir–In": 2.74}, "neighbours": {"Ir1": "5 Sn (1 at 2.58 and 4 at 2.63 Å) and 4 Ir at 2.90 Å", "Ir2": "5 Sn (2 at 2.71, 1 at 2.74 and 2 at 2.83 Å), 2 In at 2.74 and 2.82 Å and 3 Ir (2 at 2.89 and 1 at 2.90 Å)", "In": "4 Ir (2 at 2.74 and 2 at 2.82 Å), 4 Sn at 3.12 Å and 2 In at 3.23 Å", "Sn1": "5 Ir (1 at 2.58 and 4 at 2.74 Å)", "Sn2": "5 Ir (1 at 2.63, 2 at 2.71 and 2 at 2.83 Å), 2 In at 3.12 Å and 2 Sn at 3.33 Å"}, "lowest_mixture_of_other_formulas": [{"formula": "Ir3In3Sn4", "space_group": "Im-3m", "share_of_atoms": 0.556, "formation_energy_eV_per_atom": -0.346, "structure_is_from": "our own calculations"}, {"formula": "IrSn", "space_group": "P6_3/mmc", "share_of_atoms": 0.389, "formation_energy_eV_per_atom": -0.253, "structure_is_from": "the Materials Project"}, {"formula": "Ir", "share_of_atoms": 0.056}], "energy_above_that_mixture_meV_per_atom": 29}, "structure": {"cell": {"a": 8.595, "c": 6.467}, "sites": [["Ir", "2a", 0, 0, 0], ["Ir", "8d", 0.2375, 0, 0.3194], ["In", "4b", 0, 0.5, 0.0798], ["Sn", "2a", 0, 0, 0.6017], ["Sn", "8c", 0.2167, 0.2167, 0.991]], "relaxed_in": "r²SCAN", "before_relaxation": {"source": "a calculated one, made by putting other elements into a structure from the Materials Project or the Crystallography Open Database and relaxing it with the learned potential PET-OMat", "space_group": "I4mm", "cell": {"a": 8.686, "c": 6.539}, "sites": [["Ir", "2a", 0, 0, 0], ["Ir", "8d", 0.235, 0, 0.3156], ["In", "4b", 0, 0.5, 0.0818], ["Sn", "2a", 0, 0, 0.6027], ["Sn", "8c", 0.2164, 0.2164, 0.9832]]}}, "notes_on_the_results": {"notes": ["No lower state came from starting with parallel spins."]}, "run_times": {"relaxation_and_ground_state": ["The learned potential PET-MAD, first guess at the structure, which DFT may not use (12 atoms): 15 s on 4 vCPUs (AMD EPYC).", "Our DFT code, r²SCAN single point, 5 runs (12 atoms): from 14 s (160 k-points, light settings) to 34 s (360 k-points) on 4 vCPUs (AMD EPYC), summing to 2.1 min.", "Our DFT code, r²SCAN relaxation (12 atoms, 192 k-points, 5 steps): 14 s on 16 vCPUs (AMD EPYC).", "Our DFT code, r²SCAN single point with band energies (12 atoms, 192 k-points, bands at 94 k-points): 16 s on 16 vCPUs (AMD EPYC).", "Our DFT code, r²SCAN single point with density of states (12 atoms, 5×5×5 k-mesh, 10×10×10 k-mesh for the density of states): 14 s on 16 vCPUs (AMD EPYC).", "Our DFT code, r²SCAN+SOC single point with density of states (12 atoms, 5×5×5 k-mesh, 10×10×10 k-mesh for the density of states): 44 s on 16 vCPUs (AMD EPYC).", "Together these used 33 vCPU-minutes."]}}